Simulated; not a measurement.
{"formula": "C19H18O3", "space_group": "Cc", "property": "relaxed structure and formation energy", "method": {"name": "r²SCAN+rVV10", "program": "dft", "known_error": "On molecular and organic crystals with hydrogen in our tests, none with a Hubbard U, it put 14 formation energies 0.1 eV per atom below their measured enthalpies, and made volumes 5% too small, on average. Its competing phases and elements may have used any of our builds. Put on one zero, their energies agreed within 0.13 meV per atom in nine of ten, but about one magnetic run in fifty ended in another state."}, "notes": ["The hull is built from a list of measured and predicted phases of these elements, in the same method. Most of those were relaxed by a learned potential and then loosely by DFT, which in a few left the potential's cell as it was.", "The formation energy leaves out zero-point energy, which matters with so much hydrogen.", "The cohesive energy is relative to free atoms, and not to free molecules.", "An organic compound can lie far above the hull and still keep, since its bonds change only over high barriers.", "The groups are judged by their atoms' distances, and leave out bonds to metals.", "A label such as C1 counts that element's sites, in the structure's order.", "The formation energy is relative to graphite, H₂ molecules and O₂ molecules.", "Our list of phases has no other structure of this formula, so none was compared.", "In a crystal of molecules, the gap in r²SCAN+rVV10 was typically 35 to 45% narrower than by G₀W₀ in our tests."], "values": {"formation_energy_eV_per_atom": -0.137, "energy_above_hull_meV_per_atom": 199, "cohesive_energy_eV_per_atom": 5.06, "band_gap_eV": 2.77, "gap_is_direct": false, "least_direct_gap_eV": 2.8, "density_g_per_cm3": 1.37, "volume_Å3_per_atom": 8.94, "magnetic_order": "none", "covalent_groups_of_non_metals_per_formula_unit": {"C19H18O3": 1}, "dimensions_of_bonding": 0, "is_polar": true, "nearest_neighbours_Å": {"C–H": 1.08, "C–O": 1.36, "C–C": 1.37}, "neighbours": {"C1, C6 and C19": "3 H at 1.09 to 1.10 Å and 1 O at 1.42 to 1.43 Å", "C2, C4 and C10": "1 O at 1.36 Å and 2 C at 1.38 to 1.42 Å", "C3, C5, C7, C8, C9, C11, C12, C15 and C18": "1 H at 1.08 to 1.09 Å and 2 C at 1.37 to 1.42 Å (C–C–C 120 to 122°)", "C13, C14, C16 and C17": "3 C at 1.39 to 1.48 Å", "H1, H2, H3, H4, H5, H6, H7, H8, H9, H10, H11, H12, H13, H14, H15, H16, H17 and H18": "1 C at 1.08 to 1.10 Å", "O1, O2 and O3": "2 C at 1.36 to 1.43 Å (116 to 117° apart)"}, "lowest_mixture_of_other_formulas": [{"formula": "C", "share_of_atoms": 0.4}, {"formula": "CH4", "space_group": "I-43m", "share_of_atoms": 0.375, "formation_energy_eV_per_atom": -0.258, "structure_is_from": "the Materials Project"}, {"formula": "H2O", "space_group": "R-3", "share_of_atoms": 0.225, "formation_energy_eV_per_atom": -1.067, "structure_is_from": "the Materials Project"}], "energy_above_that_mixture_meV_per_atom": 199}, "structure": {"cell": {"a": 8.652, "b": 21.72, "c": 7.976, "beta": 107.29}, "sites": [["C", "4a", 0, 0.0119, 0], ["C", "4a", 0.0248, 0.0864, 0.6344], ["C", "4a", 0.0359, 0.3224, 0.6378], ["C", "4a", 0.0381, 0.4332, 0.6664], ["C", "4a", 0.049, 0.1838, 0.7839], ["C", "4a", 0.0526, 0.4581, 0.1929], ["C", "4a", 0.1027, 0.3782, 0.6197], ["C", "4a", 0.1141, 0.1273, 0.7617], ["C", "4a", 0.1092, 0.1837, 0.2906], ["C", "4a", 0.1749, 0.2389, 0.2488], ["C", "4a", 0.1875, 0.1289, 0.2897], ["C", "4a", 0.3067, 0.3404, 0.055], ["C", "4a", 0.3218, 0.2396, 0.2107], ["C", "4a", 0.3308, 0.1262, 0.24], ["C", "4a", 0.3705, 0.3972, 0.0303], ["C", "4a", 0.3936, 0.2989, 0.1812], ["C", "4a", 0.3984, 0.1823, 0.1995], ["C", "4a", 0.404, 0.069, 0.2253], ["C", "4a", 0.4285, 0.2072, 0.7073], ["H", "4a", -0.0014, 0.1846, 0.3279], ["H", "4a", 0.0756, 0.0523, 0.0076], ["H", "4a", 0.0531, 0.459, 0.3301], ["H", "4a", 0.0879, 0.2809, 0.6015], ["H", "4a", 0.1184, 0.2146, 0.8858], ["H", "4a", 0.131, 0.4215, 0.173], ["H", "4a", 0.1384, 0.0866, 0.3253], ["H", "4a", 0.2064, 0.3809, 0.5699], ["H", "4a", 0.1857, 0.3286, 0.9746], ["H", "4a", 0.2331, 0.1136, 0.8443], ["H", "4a", 0.2989, 0.4282, 0.9315], ["H", "4a", 0.3491, 0.0276, 0.2573], ["H", "4a", 0.391, 0.4762, 0.536], ["H", "4a", 0.387, 0.2234, 0.8164], ["H", "4a", 0.3885, 0.1599, 0.6769], ["H", "4a", 0.3773, 0.236, 0.5916], ["H", "4a", 0.4289, 0.0491, 0.6079], ["H", "4a", 0.4644, 0.494, 0.8659], ["O", "4a", 0.0961, 0.0316, 0.6208], ["O", "4a", 0.1006, 0.294, 0.2517], ["O", "4a", 0.1174, 0.4858, 0.6485]], "relaxed_in": "r²SCAN+rVV10", "before_relaxation": {"source": "a measured one from the Crystallography Open Database", "space_group": "Cc", "cell": {"a": 8.69, "b": 21.925, "c": 8.265, "beta": 108.33}, "sites": [["C", "4a", 0, 0.0101, 0], ["C", "4a", 0.0269, 0.0874, 0.6343], ["C", "4a", 0.0376, 0.3216, 0.6344], ["C", "4a", 0.0401, 0.4312, 0.6613], ["C", "4a", 0.0528, 0.1819, 0.7883], ["C", "4a", 0.0606, 0.4605, 0.1878], ["C", "4a", 0.1031, 0.3767, 0.6151], ["C", "4a", 0.1159, 0.1258, 0.7648], ["C", "4a", 0.1253, 0.1843, 0.302], ["C", "4a", 0.1901, 0.2391, 0.2612], ["C", "4a", 0.1997, 0.13, 0.2933], ["C", "4a", 0.314, 0.3379, 0.0544], ["C", "4a", 0.3294, 0.2398, 0.2149], ["C", "4a", 0.3383, 0.1273, 0.2387], ["C", "4a", 0.3764, 0.3943, 0.0281], ["C", "4a", 0.4007, 0.299, 0.184], ["C", "4a", 0.4036, 0.1827, 0.1984], ["C", "4a", 0.4104, 0.0705, 0.2209], ["C", "4a", 0.4482, 0.2033, 0.7084], ["H", "4a", 0.0303, 0.1851, 0.3353], ["H", "4a", 0.0607, 0.0481, 0.0045], ["H", "4a", 0.0665, 0.4621, 0.3081], ["H", "4a", 0.0823, 0.2853, 0.6046], ["H", "4a", 0.1143, 0.2079, 0.8771], ["H", "4a", 0.1269, 0.4266, 0.17], ["H", "4a", 0.1576, 0.0934, 0.3245], ["H", "4a", 0.1914, 0.3785, 0.5706], ["H", "4a", 0.2101, 0.3259, 0.9824], ["H", "4a", 0.2196, 0.1136, 0.8372], ["H", "4a", 0.3161, 0.4201, 0.9379], ["H", "4a", 0.3683, 0.0336, 0.2506], ["H", "4a", 0.4004, 0.4814, 0.5277], ["H", "4a", 0.4007, 0.2253, 0.7844], ["H", "4a", 0.4122, 0.1607, 0.6986], ["H", "4a", 0.4132, 0.2224, 0.5955], ["H", "4a", 0.4477, 0.0456, 0.6171], ["H", "4a", 0.4722, 0.4927, 0.8852], ["O", "4a", 0.0975, 0.0324, 0.6209], ["O", "4a", 0.1203, 0.2945, 0.2762], ["O", "4a", 0.1198, 0.4834, 0.6412]]}}, "measured": ["Measured at 100 K: a = 8.690 Å, b = 21.925 Å, c = 8.265 Å and β = 108.33° (Chan et al., RSC Adv., 2017; COD 7228417). The relaxed volume is 4.3% smaller. In the measured cell, the relaxed fractional coordinates put every atom but H within 0.19 Å of its measured place, and every H within 0.39 Å. A measured place of H is often rough, above all where it was found with X-rays, which hardly see H and put it too near the atom that it is bonded to."], "notes_on_the_results": {"notes": ["DFT reaches this structure both by itself and after a learned potential has taken the relaxation's first steps. No distortion of lower symmetry was looked for, except any that an order of spins or orbitals brings, so the crystal may be unstable against one.", "The strongest bonds, judged by their lengths, form separate C₁₉H₁₈O₃ groups, and the shortest contact between those is H–H at 2.38 Å. Between atoms other than H it is C–C at 3.34 Å.", "No moments survive from a start with parallel spins.", "The band gap is indirect, from a point near k = (0.4, 0, −0.59) to Γ. The least direct gap lies at a point near k = (0.4, 0, 0.36). Here k is in the reciprocal axes of the conventional cell."]}, "run_times": {"relaxation_and_ground_state": ["The learned potential PET-MAD, first guess at the structure, which DFT may not use (80 atoms): 47 s on 4 vCPUs (AMD EPYC).", "r²SCAN+rVV10 single point, 2 runs (80 atoms, 20 k-points, spin-polarised): 41 to 53 s each on 16 vCPUs (Intel Xeon).", "r²SCAN+rVV10 relaxation, 5 runs (80 atoms): from 16 s (20 k-points, 2 steps) to 95 s (20 k-points, 11 steps) on 16 vCPUs, summing to 3.7 min.", "r²SCAN+rVV10 single point with band energies, 3 runs (80 atoms, 20 k-points): from 21 s (bands at 34 k-points) to 95 s (bands at 65 k-points) on 16 vCPUs, summing to 2.7 min.", "Together these used 2.2 vCPU-hours."]}}